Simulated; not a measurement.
{"material": "amorphous Si₆₅Ge₁₅B₁₁La₉ oxide", "family": "silicate glasses and oxynitrides", "design": {"base": "Si", "second": "La", "second_percent": 9, "third": "B", "third_percent": 11, "fourth": "Ge", "fourth_percent": 15, "nitrogen": 0}, "nominal_atomic_percent": {"B": 3.79, "Ge": 5.17, "La": 3.1, "O": 65.52, "Si": 22.41}, "method": "One cell of this glass, which learned potentials quenched from the melt and DFT then relaxed. One cell's values scatter about the glass's. Springs kept the hot anions from pairing. So fast a quench leaves more disorder than a real glass has, and the composition may really crystallise or unmix. VASP then calculated the cells in r²SCAN+rVV10 at one k-point, without spin. A learned potential proposes how the ions follow a strain or a field, and directions in which it slides are pinned. That can leave one cell's modulus a fifth too high. The moduli are Voigt's averages, an upper bound. Neighbours are counted within 1.32 times the cation's usual distance to its three nearest anions, and their means are over the cations. The mean bond length averages each kind of bond's median. The formation energy is from the elements' crystals and molecules, with no correction. The electrons' responses are plain r²SCAN's. The spectrum is of independent electrons on a finer mesh, with the empty bands raised by HSE06's shift. Tauc's line is fitted where α is 30,000 to 200,000 per cm, and no gap is given where it ends well below the cells' lowest transitions. The index is at 633 nm, from ε∞ in a finite field, with that spectrum's dispersion.", "check_against_measurements": {"summary": "Against measurements on dense films and bulk glasses of oxides and oxynitrides, this method's mean error, and its root-mean-square error in a change, were: density 1% low and 5% (45 cases); Young's modulus 18% low and 21% (29 cases); index 1% high and 3% (34 cases); dielectric constant κ 3% low and 37% (76 cases); Tauc gap 13% low and 23% (31 cases, and 1 with no value). Over amorphous materials of all sorts, they were 1% high and 2% for 50 bond lengths, and 1% high and 13% for 53 coordination numbers. No formation energy or thermal conductivity was compared.", "properties": {"density": {"bar": "met", "least_change_taken_as_resolved": "12%"}, "Young's modulus": {"bar": "missed, with an error in a change of 21% (23% among films), against a bar of 11% and 64% for predicting no change", "least_change_taken_as_resolved": "26%"}, "refractive index": {"bar": "missed, with an error in a change of 4.1% among films, against a bar of 3.5% and 19% for predicting no change", "least_change_taken_as_resolved": "7%"}, "dielectric constant κ": {"bar": "missed, with an error in a change of 37% (45% among films), against a bar of 15% and 90% for predicting no change", "least_change_taken_as_resolved": "57%"}, "Tauc gap": {"bar": "missed, with an error in a change of 23%, against a bar of 9% and 39% for predicting no change", "least_change_taken_as_resolved": "26%"}, "mean bond length": {"bar": "missed, with an error in a change of 2.7% among films, against a bar of 2% and 22% for predicting no change", "least_change_taken_as_resolved": "4%"}, "mean coordination number": {"bar": "missed, with an error in a change of 13% (15% among films), against a bar of 10% and 69% for predicting no change", "least_change_taken_as_resolved": "17%"}}}, "atoms_in_the_cell": {"B": 4, "Ge": 6, "La": 2, "O": 67, "Si": 23}, "density_g_per_cm3": 2.699, "youngs_modulus_gpa": 47.192, "mean_coordination": 3.971, "mean_bond_length_angstrom": 1.685, "formation_energy_ev_per_atom": -2.74, "bulk_modulus_gpa": 36.94, "shear_modulus_gpa": 18.333, "failures": [], "structure_from_the_learned_potential": {"cubic_cell_side_angstrom": 11.442, "positions_angstrom": {"B": [[11.045, 11.185, 9.283], [9.046, 3.596, 7.796], [10.011, 4.712, 1.383], [10.964, 3.839, 3.483]], "Ge": [[8.367, 10.2, 8.721], [3.372, 1.865, 3.491], [10.991, 5.36, 8.828], [7.367, 1.008, 10.829], [1.86, 3.7, 10.344], [11.302, 3.892, 6.196]], "La": [[3.175, 8.738, 3.028], [4.709, 10.2, 6.321]], "O": [[6.402, 1.984, 9.741], [7.771, 3.158, 7.897], [9.497, 4.453, 8.765], [2.809, 7.456, 1.209], [4.813, 1.069, 2.921], [3.377, 3.513, 2.904], [7.336, 8.253, 3.429], [8.953, 1.541, 11.375], [1.827, 8.344, 7.505], [5.063, 9.823, 10.836], [11.269, 0.551, 4.138], [11.134, 1.165, 1.512], [10.496, 7.0, 9.061], [3.262, 4.336, 9.579], [10.923, 5.71, 1.216], [7.35, 9.14, 0.728], [3.19, 3.846, 6.938], [8.338, 6.627, 10.586], [0.493, 4.753, 10.151], [9.122, 4.42, 0.401], [1.042, 2.621, 6.103], [7.416, 10.75, 7.374], [3.796, 0.299, 0.653], [9.825, 3.148, 6.767], [0.187, 10.223, 6.181], [0.382, 5.148, 7.302], [7.03, 4.434, 10.211], [10.98, 0.051, 10.609], [4.735, 2.672, 0.814], [6.934, 5.507, 1.154], [9.997, 10.803, 8.505], [9.689, 7.093, 4.375], [2.044, 0.906, 2.849], [3.303, 11.385, 9.584], [3.452, 1.815, 5.214], [7.612, 10.893, 10.114], [2.639, 7.562, 9.865], [0.428, 7.581, 2.769], [6.47, 0.701, 0.847], [4.291, 5.176, 0.969], [0.497, 2.911, 3.311], [2.788, 1.248, 7.538], [10.0, 3.988, 2.53], [8.273, 8.446, 8.583], [2.199, 3.594, 0.594], [5.465, 7.435, 0.315], [7.009, 6.653, 5.12], [10.553, 9.518, 3.943], [0.53, 7.843, 0.084], [3.652, 6.26, 7.836], [9.451, 10.661, 1.178], [8.389, 8.896, 5.775], [9.545, 8.942, 10.649], [9.683, 8.02, 1.534], [9.221, 11.29, 5.467], [4.839, 8.31, 4.742], [2.404, 9.684, 11.393], [5.241, 6.608, 2.889], [10.93, 4.567, 4.637], [1.558, 2.096, 9.744], [0.817, 11.311, 8.663], [2.598, 9.734, 5.31], [4.978, 9.442, 1.985], [0.715, 7.843, 5.249], [6.51, 10.736, 5.052], [4.329, 8.798, 8.018], [5.4, 4.105, 8.227]], "Si": [[8.94, 9.205, 0.705], [3.155, 7.764, 8.319], [4.997, 1.147, 1.302], [1.366, 9.073, 6.131], [2.607, 2.434, 6.452], [8.226, 7.703, 4.705], [3.89, 4.696, 8.134], [6.633, 3.439, 9.025], [6.006, 7.467, 4.045], [7.861, 5.258, 11.295], [5.742, 9.005, 0.648], [11.127, 7.293, 1.337], [2.099, 0.799, 8.941], [5.474, 6.19, 1.325], [10.113, 0.502, 0.448], [10.667, 10.768, 4.983], [2.151, 8.055, 11.333], [9.167, 7.678, 9.698], [3.649, 3.766, 1.31], [0.475, 1.345, 2.91], [11.025, 7.978, 4.109], [7.867, 10.457, 5.809], [3.657, 10.612, 10.959]]}}, "structure_relaxed_by_dft": {"cubic_cell_side_angstrom": 11.504, "positions_angstrom": {"B": [[11.143, 11.22, 9.369], [9.017, 3.675, 7.803], [10.076, 4.825, 1.333], [11.014, 3.971, 3.527]], "Ge": [[8.464, 10.213, 8.806], [3.339, 1.962, 3.469], [10.986, 5.382, 8.898], [7.365, 0.997, 10.857], [1.827, 3.693, 10.397], [11.326, 3.952, 6.259]], "La": [[3.253, 8.454, 3.158], [4.853, 10.118, 6.37]], "O": [[6.407, 1.963, 9.744], [7.749, 3.209, 7.916], [9.444, 4.568, 8.758], [2.82, 7.547, 1.151], [4.79, 1.175, 2.896], [3.367, 3.623, 2.899], [7.44, 8.229, 3.485], [8.952, 1.547, 11.391], [1.853, 8.381, 7.518], [5.101, 9.866, 10.981], [11.373, 0.539, 4.105], [11.109, 1.257, 1.513], [10.546, 7.026, 9.234], [3.186, 4.416, 9.632], [10.932, 5.843, 1.029], [7.363, 9.262, 0.849], [3.159, 3.846, 7.005], [8.335, 6.631, 10.676], [0.362, 4.597, 10.172], [9.175, 4.419, 0.397], [0.974, 2.648, 6.209], [7.56, 10.755, 7.414], [3.801, 0.311, 0.625], [9.813, 3.237, 6.778], [0.302, 10.285, 6.155], [0.339, 5.216, 7.371], [7.065, 4.394, 10.273], [11.027, 0.091, 10.676], [4.656, 2.724, 0.763], [6.969, 5.458, 1.154], [10.114, 10.766, 8.591], [9.837, 7.12, 4.402], [2.012, 1.063, 2.75], [3.414, 11.453, 9.591], [3.357, 1.896, 5.193], [7.625, 10.936, 10.147], [2.588, 7.572, 9.896], [0.446, 7.569, 2.743], [6.446, 0.771, 0.818], [4.308, 5.25, 0.984], [0.407, 2.964, 3.361], [2.762, 1.242, 7.549], [10.103, 4.245, 2.557], [8.317, 8.454, 8.662], [2.158, 3.716, 0.595], [5.561, 7.483, 0.401], [7.192, 6.592, 5.158], [10.694, 9.554, 3.942], [0.519, 8.013, 0.085], [3.632, 6.279, 7.861], [9.489, 10.76, 1.169], [8.533, 8.884, 5.824], [9.502, 8.984, 10.749], [9.744, 8.133, 1.581], [9.358, 11.287, 5.496], [4.981, 8.191, 4.862], [2.414, 9.769, 11.319], [5.353, 6.571, 2.941], [11.021, 4.671, 4.704], [1.657, 2.056, 9.841], [0.871, 11.334, 8.77], [2.737, 9.71, 5.331], [4.947, 9.43, 2.09], [0.83, 7.897, 5.204], [6.647, 10.694, 5.091], [4.349, 8.805, 8.122], [5.361, 4.125, 8.327]], "Si": [[8.951, 9.295, 0.758], [3.151, 7.78, 8.37], [4.965, 1.21, 1.271], [1.457, 9.115, 6.131], [2.556, 2.448, 6.488], [8.367, 7.695, 4.748], [3.851, 4.716, 8.192], [6.62, 3.439, 9.065], [6.149, 7.391, 4.116], [7.895, 5.227, 11.347], [5.756, 9.064, 0.754], [11.176, 7.399, 1.302], [2.161, 0.775, 8.988], [5.545, 6.196, 1.35], [10.133, 0.547, 0.433], [10.809, 10.816, 4.973], [2.141, 8.156, 11.348], [9.176, 7.689, 9.809], [3.62, 3.851, 1.296], [0.433, 1.421, 2.89], [11.158, 8.009, 4.1], [8.01, 10.45, 5.854], [3.702, 10.68, 10.993]]}}, "run_times": ["melt and quench on the learned potential PET-MAD-S 1.6 (with VASP's single points, to correct its pressure), 6 runs (96 to 104 atoms): 3,421 to 6,273 s each on 4 vCPUs (AMD EPYC, Intel Xeon).", "r²SCAN+rVV10 relaxation in VASP, 6 runs (96 to 104 atoms): 729 to 1,890 s each on 16 vCPUs (AMD EPYC, Intel Xeon).", "r²SCAN response to a field in VASP, 4 runs (96 to 101 atoms): 1,217 to 2,796 s each on 16 vCPUs (AMD EPYC, Intel Xeon).", "r²SCAN response to a field in VASP (again, by damped steps, as the Born charges had missed their sum rule) (96 atoms): 3,151 s on 16 vCPUs (AMD EPYC).", "r²SCAN+rVV10 force constants in VASP, 4 runs (96 to 101 atoms): 1,310 to 1,556 s each on 16 vCPUs (AMD EPYC).", "r²SCAN+rVV10 elastic constants in VASP, 6 runs (96 to 104 atoms): 1,531 to 3,112 s each on 16 vCPUs (AMD EPYC, Intel Xeon).", "HSE06 levels in VASP, 4 runs (96 to 101 atoms): 163 to 299 s each on 16 vCPUs (AMD EPYC, Intel Xeon).", "r²SCAN optical spectrum in VASP, 4 runs (96 to 101 atoms): 530 to 879 s each on 16 vCPUs (AMD EPYC, Intel Xeon)."]}